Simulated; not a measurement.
{"fragment": "H", "formula": "H", "covered_by": "N(CH3)2*, 7 in the cell, or 4.8 a nm²", "face": "θ-CuAl₂(001)", "about": "Part of a network of reactions for the thermal atomic layer deposition of CuAl2 on itself. The slab was cut from the crystal at rev-vdW-DF2's lattice (a = 6.044, c = 4.870 Å), and is 7.1 Å thick, with its lowest 55% of atoms held and Al outermost. In rev-vdW-DF2 it had the lowest surface energy of 29 endings of 9 low-index faces that aren't polar, each in its smallest cell, at chemical potentials midway between those of the film's equilibria with its two neighbouring solids. In rev-vdW-DF2's tests of this slab with Cl, CO and an adatom, a finer k-mesh than the energies' moved an energy of adsorption by up to 0.07 eV (5.8%), a wider cell (where the site was the same) by 0.02 eV (1.8%), and more held layers by 0.10 eV (8.0%), where the percentages are of those energies' mean size. The film is taken to be this form of the crystal, though it may grow in another, or be amorphous.", "method": "Plane-wave PAW DFT in our DFT code. rev-vdW-DF2 made the structures and vibrations, from starts that learned potentials proposed, and r²SCAN+rVV10, optB88-vdW and RPBE are single points on those structures. optB88-vdW is close kin to rev-vdW-DF2, so their agreement shows little. RPBE has no dispersion, so it binds large fragments too weakly, to the slab and to each other. A star marks what is adsorbed. Energies are electronic, with no zero-point energy unless they say so. PET-MAD ran with D3 dispersion. The slab is Al64Cu24, with its lowest 48 atoms held, in a cell of 1.46 nm² by 25 Å, with a dipole correction. Its k-mesh is 3×3 for structures and 3×3 for energies, which are extrapolated from a Gaussian smearing of 0.2 eV. Each energy had a search for lower electronic states. rev-vdW-DF2's also tested for a magnet, and the other methods have spin only where it found one. In a bond or a structure the slab's atoms are marked (s) and the layer's (l), and z is from the slab's highest atom under the layer alone. Atoms count as bonded within 1.22 times the sum of their covalent radii plus 0.1 Å, and hollows of different stacking aren't told apart. Wavenumbers are with the slab held still, so by the reduced mass the stretch of a bond to one of its atoms is too low, by up to about half where that atom is much the lighter. The layer is held still too, so the stretch of a heavy atom's bond to one of its light atoms can be several times too low. The layer's copies are spectators, and whatever the equation names is added to them. Every structure has that same count, which stay whole on the slab but are arranged anew, and its energy is taken against the layer alone, as its own search arranged it, which needn't be the lowest way. What is added can squeeze the spectators into the rest of a small cell, which can cost more than on a wide face at this coverage. Only a metal atom that is added, bare or in a complex, may bond to spectators, and not if one of its ligands is their like. Any other bond to one counts as another species, and so as another step. Whether such a layer would form, or last at a process's temperature, isn't tested here.", "the_layer_alone_in_rev-vdW-DF2": {"copies_by_their_bonds": {"N to 2 Al": 5, "N to 1 Al": 2}, "it_rebuilds_the_face": "It moves atoms of the slab by up to about 0.9 Å."}, "known_errors": ["Against 9 binding energies of H, O and small molecules on Ru, Rh and Ir, derived from measurements, the mean absolute error was 0.33 eV (29% of the mean size) in rev-vdW-DF2, 0.49 (43%) in r²SCAN+rVV10, 0.33 (29%) in optB88-vdW and 0.29 (25%) in RPBE. In rev-vdW-DF2, all of them were too strong. RPBE's error is mostly that of NH₃ and two alkanes, which it binds too weakly or not at all. In rev-vdW-DF2, 7 differences between them of over 0.2 eV (0.61 on average) were 25% off, and 100% had the right sign. So rev-vdW-DF2 missed our pass mark (0.2 eV and 25%, with differences under 50% off and 85% right in sign). Trends between faces are barely tested. No measured case had a halogen, a precursor or a large ligand, or was on Mo or a compound.", "That check is of clean faces. Among spectators only two values were checked, water's binding among O on Ru and CO's barrier to burning among O on Rh (with 0.44 of a layer, against the measured 0.5), and the mean absolute error was 0.18 eV (20% of the mean size) in rev-vdW-DF2, 0.33 (37%) in r²SCAN+rVV10, 0.18 (21%) in optB88-vdW and 0.27 (30%) in RPBE. These are too few for a pass.", "A lower arrangement may exist. A fragment that is no step's reactant has seldom had such a start.", "Of 161 random states and tops on covered faces, a search twice as long from another seed found one lower by over 0.1 eV for 29 (18%), by 1.12 eV at most, and only a higher one for 25. It found one for 1 of the 2 that had none.", "In 14 random cases with no spin in the narrower cells, VASP's r²SCAN+rVV10 gave the saddles' heights over their two ends within 0.008 eV of this program's on average (1.0% of their mean size), and 0.04 eV at worst."], "search": "The learned potential PET-MAD relaxed 64 starts, and then 32 changes to the lowest. Some were set aside, as it bonded to a spectator (5 starts); a spectator broke up (3 starts). Another learned potential relaxed the lowest again. DFT relaxed 5 of the proposed structures.", "reaction": "0.5 H2(g) → H*", "its_energy_eV": {"covered": {"rev-vdW-DF2": -0.02, "r²SCAN+rVV10": -0.04, "optB88-vdW": -0.07, "RPBE": 0.17, "range": "0.24 eV, of values near zero (0.05 eV without RPBE)", "signs": "differ, but only by RPBE's"}, "clean": {"rev-vdW-DF2": -0.09, "r²SCAN+rVV10": -0.07, "optB88-vdW": -0.14, "RPBE": -0.03}}, "rise_from_the_clean_face_eV": {"rev-vdW-DF2": 0.07, "r²SCAN+rVV10": 0.04, "optB88-vdW": 0.07, "RPBE": 0.2, "range": "0.16 eV, of values near zero (0.03 eV without RPBE)", "signs": "agree"}, "in_rev-vdW-DF2": {"bonded": "H to 1 Al and 1 Cu", "bonded_on_the_clean_face": "H to 1 Al", "bonds_to_the_slab_Å": {"H1–Al(s)": [1.69], "H1–Cu(s)": [1.8]}, "bader_charge_e": -0.65, "work_function_eV": {"the_layer_alone": 2.85, "with_it": 2.83}, "wavenumbers_cm-1": "548 770 1369", "to_the_nearest_spectators_Å": ["H1–H(l) 2.23", "H1–H(l) 2.51", "H1–N(l) 2.93"], "structure_Å": "H1 0.00 0.00 -0.03; Cu(s) 1.01 -0.53 -1.42; Al(s) -1.43 0.89 0.12; H(l) -0.62 -1.72 1.24; H(l) 2.21 0.38 1.10; N(l) -1.00 2.32 1.46"}, "notes_on_the_results": {"doubts": ["H*, with the layer, moves an atom of the slab by about 1.02 Å, so it doesn't simply lie on the face as that was cut."]}, "run_times": ["a search for a fragment's layers with the learned potential PET-MAD (196 atoms): 6,075 s on 16 vCPUs (AMD EPYC).", "anneals by molecular dynamics, and relaxations with a learned potential, and not DFT (151 atoms): 140 s on one shared H100.", "relaxations with a learned potential, and not DFT, 2 runs (151 to 152 atoms): 2 s each on one shared H100.", "rev-vdW-DF2 relaxation of a slab in our DFT code, 10 runs (151 to 152 atoms): 199 to 1,228 s each on 16 vCPUs (AMD EPYC, Intel Xeon).", "rev-vdW-DF2 single point on a slab in our DFT code, with a search for lower electronic states, 4 runs (151 to 152 atoms): 163 to 533 s each on 16 vCPUs (AMD EPYC, Intel Xeon).", "a search for a fragment's poses with the learned potential PET-MAD (89 atoms): 40 s on 16 vCPUs (AMD EPYC).", "a search for a fragment's poses among spectators with the learned potential PET-MAD (152 atoms): 701 s on 16 vCPUs (Intel Xeon).", "r²SCAN+rVV10 single point on a slab in our DFT code, with a search for lower electronic states, 2 runs (151 to 152 atoms): 196 to 282 s each on 16 vCPUs (AMD EPYC, Intel Xeon).", "optB88-vdW single point on a slab in our DFT code, with a search for lower electronic states, 2 runs (151 to 152 atoms): 78 to 85 s each on 16 vCPUs (AMD EPYC).", "RPBE single point on a slab in our DFT code, with a search for lower electronic states, 2 runs (151 to 152 atoms): 47 to 52 s each on 16 vCPUs (AMD EPYC).", "rev-vdW-DF2 force constants of an adsorbate by finite differences in our DFT code (152 atoms): 232 s on 16 vCPUs (AMD EPYC)."]}